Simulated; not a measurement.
{"formula": "V2FeSi", "space_group": "Ama2", "property": "orbital make-up of the electronic states", "method": {"name": "r²SCAN, with Löwdin's projections of the states", "program": "our DFT code", "known_error": "In our tests on 61 crystals, our DFT code and VASP agreed within 0.05 eV on a centre and 1 point on a share nine times in ten, but another choice of orbitals often changes a share by 10 to 60% of itself, and typically moves a centre by 0.1 eV, or by 0.3 for an early metal's d and 0.7 for a metal's p."}, "notes": ["Our DFT code projects the states on free atoms' orbitals, made orthogonal by Löwdin's method, and our own script averages over energy, so counts and shares are approximate.", "A shell's centre is the mean energy of the middle 80% of its filled states, over all its element's atoms, and its marks are the means around their 10% and 90% points. Its count includes its share of the bonds, so a formally empty shell has one too.", "Energies are from the Fermi level, and states are counted down to −12 eV, or −17 for V 3d and Si 3p. A shell may have gaps between its marks, so its centre is a mean and needn't be a level. Weight in a distant band can pull a mark far out, and the centre too.", "Densities of states are of both spins, and are converged to about 5%, except beside narrow peaks and in dips. Those at the Fermi level are averaged over about 0.1 eV, so beside a steep edge they take in its tail.", "The rest of the states lies in shells that aren't named, such as most elements' outer s, or in no orbital, as between the atoms. Most metals' empty p shells aren't projected on, so their neighbours' counts and shares take in part of that weight.", "The remaining notes are on the crystal's structure and ground state.", "r²SCAN puts the magnetic metals Cr, Fe and Co too low in energy beside many of their compounds, so one that has been made can seem unstable, most of all where that element is among its competing phases.", "r²SCAN can give a metal moments that are too large, or that the real one lacks, and can choose the wrong order."], "structure": {"cell": {"a": 4.54, "b": 6.512, "c": 6.523}, "sites": [["V", "4a", 0, 0, 0], ["V", "4b", 0.25, 0.1187, 0.3739], ["Fe", "4b", 0.25, 0.3714, 0.1185], ["Si", "4b", 0.25, 0.2447, 0.7457]], "relaxed_in": "r²SCAN", "starting_structure": "a calculated one from the Materials Project"}, "values": {"filled_shells": {"V 3d": {"electrons_per_atom": 4.1, "centre_eV": -2.1, "lower_mark_eV": -4.7, "upper_mark_eV": -0.5}, "Fe 3d": {"electrons_per_atom": 6.9, "centre_eV": -2.6, "lower_mark_eV": -4.4, "upper_mark_eV": -0.9}, "Si 3p": {"electrons_per_atom": 3.2, "centre_eV": -4.17, "lower_mark_eV": -6.0, "upper_mark_eV": -1.7}}, "states_at_the_fermi_level_per_eV_per_atom": 0.67, "mean_states_per_eV_per_atom_in_ranges_from_the_fermi_level": {"−1.5 to 0 eV": 0.91, "−0.3 to 0 eV": 0.56, "0 to 0.3 eV": 0.7, "0 to 1.5 eV": 0.9}, "shares_at_the_fermi_level_percent": {"V 3d": 60, "Fe 3d": 27, "Si 3p": 5, "the rest": 8}, "states_at_the_fermi_level_per_eV_per_atom_of_its_element": {"V 3d": 0.8, "Fe 3d": 0.73, "Si 3p": 0.13}}, "ground_state": {"method": "r²SCAN", "program": "our DFT code", "energy_above_hull_meV_per_atom": 49, "magnetic_order": "antiferromagnetic"}, "notes_on_the_results": {"notes": ["Within 1.5 eV of the Fermi level the density of states, per eV and atom and averaged over about 0.1 eV, is highest (1.39) at −1.25 eV. Within 1.5 eV of the Fermi level it is lowest (0.50) at −0.20 eV."]}, "run_times": {"this_property": ["Our DFT code, r²SCAN single point with density of states (16 atoms, 288 k-points, 1,500-point k-mesh for the density of states, spin-polarised): 2.0 min on 16 vCPUs (AMD EPYC)."]}}